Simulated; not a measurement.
{"formula": "Mn(BF4)F", "space_group": "C2/c", "property": "electronic permittivity and Born charges", "method": {"name": "HSE06 perturbation theory, with the ions held, on the structure from r²SCAN+U (U = 1.7 eV on Mn), in its magnetic order", "program": "dft", "known_error": "In our tests of HSE06 on 15 magnetic insulators, beside four in which it gave no value or didn't finish, the electronic permittivity was typically 6% from the measured one, and no crystal's mean error was much over 10%, except in two compounds of Eu, whose values were 20 and 51% too high."}, "notes": ["The indices and the reflectance, at normal incidence, hold well below the gap and above the vibrations, and the polarisability is by Clausius and Mossotti's relation. A single permittivity is a mean over directions, and the single index and the reflectance follow from the mean electronic permittivity. The principal indices are listed lowest first, and the birefringence is their spread.", "Tensors have x along a and y in the plane of a and b, and a Born tensor is that of the atom at its site's listed position, with a row for each direction of the field. An element's sites are numbered in the structure's order.", "The structure's stability wasn't tested in HSE06.", "The remaining notes are on the crystal's structure and ground state.", "In our tests on five chlorides and bromides, the gap in r²SCAN with a U was up to 1.5 eV too narrow. We have tested no fluoride, whose gap may be several eV too narrow.", "r²SCAN+U can choose the wrong magnetic order, or give one to a crystal that really has none."], "structure": {"cell": {"a": 7.731, "b": 7.23, "c": 7.581, "beta": 119.98}, "sites": [["Mn", "4a", 0, 0, 0], ["B", "4e", 0, 0.402, 0.25], ["F", "4e", 0, 0.9201, 0.25], ["F", "8f", 0.0135, 0.2902, 0.4082], ["F", "8f", 0.1699, 0.5134, 0.3256]], "relaxed_in": "r²SCAN+U (U = 1.7 eV on Mn)", "starting_structure": "a calculated one from the Alexandria database"}, "values": {"electronic_permittivity": 1.9, "refractive_index": 1.38, "principal_refractive_indices": [1.363, 1.373, 1.398], "birefringence": 0.035, "reflectance_below_the_gap": 0.025, "electronic_polarisability_Å3_per_formula_unit": 5.05, "electronic_permittivity_tensor": [[1.9, 0, -0.03], [0, 1.86, 0], [-0.03, 0, 1.94]], "born_charges_e": [{"site": "Mn", "mean": 2.34, "tensor": [[2.35, -0.03, -0.16], [-0.18, 2.12, -0.01], [-0.18, 0.03, 2.54]]}, {"site": "B", "mean": 2.44, "tensor": [[2.5, 0, 0.07], [0, 2.42, 0], [0.11, 0, 2.41]]}, {"site": "F1", "mean": -1.07, "tensor": [[-0.97, 0, 0.48], [0, -0.75, 0], [0.48, 0, -1.5]]}, {"site": "F2", "mean": -0.92, "tensor": [[-0.65, -0.22, 0.21], [-0.23, -1.13, 0.43], [0.2, 0.42, -0.97]]}, {"site": "F3", "mean": -0.94, "tensor": [[-1.3, -0.35, -0.4], [-0.37, -0.77, -0.17], [-0.41, -0.16, -0.75]]}]}, "ground_state": {"method": "r²SCAN+U", "program": "dft", "energy_above_hull_meV_per_atom": 15, "magnetic_order": "antiferromagnetic"}, "run_times": {"this_property": ["HSE06 single point (14 atoms, 18 k-points, spin-polarised): 25 s on 16 vCPUs (Intel Xeon).", "HSE06 DFPT permittivity and Born charges with their ground state (14 atoms, 18 k-points, further k-points of its own for the field's response, spin-polarised): 4.1 min on 16 vCPUs (Intel Xeon).", "Together these used 72 vCPU-minutes."]}}